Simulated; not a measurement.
{"formula": "Cs3AuBr", "space_group": "Ama2", "property": "Bader charges", "method": {"name": "r²SCAN+rVV10, with Bader's analysis of the density", "program": "our DFT code", "known_error": "In our tests on over 100 crystals, our DFT code's and VASP's mean charges of an element differed by 0.01 e in the median, and by about 0.3 e at most, in perchlorates, where our DFT code's match a calculation with all the electrons."}, "notes": ["Sites are numbered by element in the order of the structure's list, and are given only where an element's atoms differ by 0.05 e or more.", "A Bader charge is not an oxidation state: in a salt it's usually smaller, and in an alloy it also counts how the atoms share the space.", "Our own script averages the atoms' charges, and gives any maximum of the density on a bond between two like atoms of a non-metal or metalloid to those atoms.", "Electrons between the atoms, as in an electride, count as an atom's unless the density has a maximum there.", "The values leave out spin–orbit coupling."], "structure": {"cell": {"a": 5.073, "b": 26.635, "c": 8.625}, "sites": [["Cs", "4b", 0.25, 0.0908, 0], ["Cs", "4b", 0.25, 0.2493, 0.3293], ["Cs", "4b", 0.25, 0.4087, 0.0013], ["Au", "4b", 0.25, 0.3321, 0.6644], ["Br", "4b", 0.25, 0.1691, 0.6651]], "relaxed_in": "r²SCAN+rVV10", "starting_structure": "a calculated one from the Alexandria database"}, "values": {"mean_charges_e": {"Cs": 0.59, "Au": -0.87, "Br": -0.85}, "charges_of_unlike_sites_e": {"Cs1": 0.47, "Cs2": 0.79, "Cs3": 0.51}, "mean_basin_volumes_Å3": {"Cs": 60.0, "Au": 52.8, "Br": 48.2}, "electrons_outside_the_atoms_per_formula_unit": 0.05}, "ground_state": {"method": "r²SCAN+rVV10", "program": "our DFT code", "energy_above_hull_meV_per_atom": 78, "magnetic_order": "none"}, "notes_on_the_results": {"notes": ["The density has maxima away from the nuclei, whose 0.05 electrons per formula unit belong to no atom.", "The basins leave out 4% of the cell, where the density is under 0.001 electrons per bohr³ or belongs to no atom."]}, "run_times": {"this_property": ["Our DFT code, r²SCAN+rVV10 single point with Bader charges (10 atoms, 144 k-points): 39 s on 16 vCPUs (Intel Xeon)."]}}